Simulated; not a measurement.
{"formula": "KLi2BO3", "space_group": "Pnma", "property": "dielectric response", "method": {"name": "r²SCAN perturbation theory, at 0 K", "program": "dft", "known_error": "In our tests against measurements, in r²SCAN, electronic permittivities of main-group and closed-shell compounds were typically 4% too high (65 crystals), and static ones under 20 were 4% off (85, mostly measured at room temperature)."}, "notes": ["The indices and the reflectance, at normal incidence, hold well below the gap and above the vibrations, and the polarisability is by Clausius and Mossotti's relation. A single permittivity is a mean over directions, and the single index and the reflectance follow from the mean electronic permittivity. The principal indices are listed lowest first, and the birefringence is their spread.", "Tensors have x along a and y in the plane of a and b, and a Born tensor is that of the atom at its site's listed position, with a row for each direction of the field. An element's sites are numbered in the structure's order.", "The listed frequencies are harmonic, at Γ and transverse, with each degenerate set given once. Stability away from Γ wasn't calculated.", "The remaining notes are on the crystal's structure and ground state.", "The gap in r²SCAN is typically 20 to 30% too narrow, by our tests."], "structure": {"cell": {"a": 7.924, "b": 6.382, "c": 6.433}, "sites": [["K", "4c", 0.0061, 0.25, 0.1042], ["Li", "8d", 0.1402, 0.0398, 0.5344], ["B", "4c", 0.3454, 0.25, 0.8292], ["O", "4c", 0.4621, 0.25, 0.9924], ["O", "8d", 0.2111, 0.5597, 0.2571]], "relaxed_in": "r²SCAN", "starting_structure": "a measured one from the Crystallography Open Database"}, "values": {"static_permittivity": 8.74, "electronic_permittivity": 2.42, "ionic_permittivity": 6.33, "refractive_index": 1.55, "principal_refractive_indices": [1.536, 1.546, 1.58], "birefringence": 0.044, "reflectance_below_the_gap": 0.047, "electronic_polarisability_Å3_per_formula_unit": 6.23, "static_permittivity_tensor": [[8.9, 0, 0], [0, 8.47, 0], [0, 0, 8.86]], "electronic_permittivity_tensor": [[2.36, 0, 0], [0, 2.5, 0], [0, 0, 2.39]], "born_charges_e": [{"site": "K", "mean": 1.2, "tensor": [[1.16, 0, -0.03], [0, 1.14, 0], [0.04, 0, 1.29]]}, {"site": "Li", "mean": 0.94, "tensor": [[0.92, -0.06, 0.08], [0.01, 0.98, 0.17], [0.06, 0.17, 0.91]]}, {"site": "B", "mean": 1.74, "tensor": [[1.26, 0, 1.04], [0, 2.54, 0], [1.02, 0, 1.43]]}, {"site": "O1", "mean": -1.6, "tensor": [[-1.6, 0, -0.58], [0, -1.48, 0], [-0.54, 0, -1.72]]}, {"site": "O2", "mean": -1.61, "tensor": [[-1.33, 0.23, 0.27], [0.27, -2.08, -0.29], [0.26, -0.29, -1.41]]}], "infrared_active_frequencies_cm-1": [39, 93, 97, 139, 145, 169, 180, 213, 262, 263, 291, 347, 399, 403, 445, 492, 510, 526, 568, 576, 610, 614, 670, 774, 785, 921, 925, 1221, 1238, 1296], "permittivity_that_each_adds": [1.24, 1.15, 1.64, 0.09, 0.11, 0.16, 0.45, 0.04, 0.05, 0.12, 0.01, 0.04, 0.01, 0.13, 0.13, 0.27, 0.0, 0.12, 0.24, 0.01, 0.03, 0.01, 0.0, 0.03, 0.01, 0.0, 0.0, 0.06, 0.07, 0.12], "other_optical_frequencies_cm-1": [37, 53, 54, 76, 81, 91, 126, 129, 135, 146, 155, 169, 183, 199, 206, 216, 228, 248, 263, 281, 286, 301, 316, 327, 329, 383, 406, 433, 451, 463, 465, 479, 514, 560, 562, 581, 593, 621, 643, 661, 672, 698, 774, 784, 915, 923, 1201, 1246, 1280, 1319, 1333], "highest_polar_longitudinal_frequency_cm-1": 1396}, "ground_state": {"method": "r²SCAN", "program": "dft", "energy_above_hull_meV_per_atom": 0, "magnetic_order": "none"}, "notes_on_the_results": {"notes": ["Of the 6.33 that the ions add to the mean permittivity, 1.64 comes from the vibration at 97 cm⁻¹ (kinetic energy 69% K and 25% O), 1.24 from that at 39 cm⁻¹ (58% O and 35% K) and 1.15 from that at 93 cm⁻¹ (52% K and 38% O). The polar vibrations' mean frequency, weighted by what each adds and taken over inverse squares, is 73 cm⁻¹.", "The lowest optical vibration's kinetic energy is 90% O, and the highest one's 75% B and 25% O.", "The structure's symmetry forbids piezoelectricity."]}, "run_times": {"this_property": ["r²SCAN DFPT Γ-point phonons, permittivity and Born charges with their ground state (28 atoms, 36 k-points): 5.2 min on 16 vCPUs (AMD EPYC)."]}}